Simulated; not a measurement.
{"formula": "Li2Ba3Si2", "space_group": "Pbcm", "property": "band gap", "method": {"name": "HSE06, without phonons or spin–orbit coupling, but for the values that name the coupling", "program": "dft", "known_error": "In our tests on 27 semiconductors to which it gave under 1 eV, HSE06 missed the measured gap by 0.2 eV on average."}, "notes": ["Coordinates of k are in the reciprocal axes of the conventional cell."], "values": {"band_gap_eV": 0.55, "gap_type": "indirect", "valence_top_at": "zone-boundary point k = (0.5, 0, 0)", "conduction_bottom_at": "Γ", "least_direct_gap_eV": 0.65, "least_direct_gap_at": "zone-boundary point k = (0.5, 0, 0)", "band_gap_with_spin_orbit_eV": 0.56}, "structure": {"cell": {"a": 6.278, "b": 8.993, "c": 15.028}, "sites": [["Li", "8e", 0.0984, 0.0293, 0.0834], ["Ba", "4d", 0.1595, 0.737, 0.25], ["Ba", "8e", 0.3951, 0.1285, 0.6055], ["Si", "4c", 0.8626, 0.25, 0], ["Si", "4d", 0.324, 0.0883, 0.25]], "relaxed_in": "r²SCAN", "starting_structure": "a calculated one from the Alexandria database"}, "ground_state": {"method": "r²SCAN", "program": "dft", "energy_above_hull_meV_per_atom": 24, "band_gap_eV": 0.36, "magnetic_order": "none"}, "notes_on_the_results": {"notes": ["The gap with spin–orbit coupling is HSE06's, plus the 0.01 eV that the coupling adds to the gap in r²SCAN on this structure."]}, "run_times": {"this_property": ["HSE06 single point with band energies (28 atoms, 8 k-points, bands at 4 k-points): 28 s on 32 vCPUs (AMD EPYC).", "r²SCAN+SOC single point with band energies (28 atoms, 24 k-points, with a search for the band edges over many further k-points): 66 s on 16 vCPUs (Intel Xeon).", "Together these used 33 vCPU-minutes.", "Of these, the runs added for a study of the band edges with spin–orbit coupling (methods run: r²SCAN+SOC) used 18 vCPU-minutes.", "A calculation may also rest on runs that weren't added for it."]}}